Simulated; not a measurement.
{"formula": "La4AgIn3", "space_group": "P4/mmm", "property": "optical response and colour of a metal", "method": {"name": "r²SCAN", "program": "dft", "known_error": "In our tests on 21 metals, its reflectance near 633 nm missed the measured one by 4 percentage points in the median, but by 19 to 28 in copper, TiN and AuAl₂, and in an earlier test by 38 in VN."}, "notes": ["The spectrum is that of independent particles, without local fields or spin–orbit coupling. The free electrons' damping isn't calculated, but taken as 0.1 eV. The transitions between bands are smeared by 0.1 eV, and their lifetimes, which would smooth peaks and dips, are left out.", "A reflectance is a flat surface's at normal incidence, and the colour is that of its mirror reflection in daylight. They and ε are means over polarisations. The film is free-standing and has that mean ε, and the sunlight is AM1.5G. The sphere is far smaller than the wavelength, and a value for a range is a mean over photon energy. The dip is the lowest clear local minimum from 390 to 750 nm, and its place is only rough.", "These are the figures of the magnetic order that is given, and can change much with that order. The plasma energy and colour can be far off if the moments are false. r²SCAN misplaces the f levels of La, so the transitions from or to them are unreliable.", "The lowest plasmon is taken as the first energy at which ε₁ rises through zero with an ε₂ under 2, or under 5 if that zero is sharp. The strongest peak of energy loss can lie far higher. Over 8 eV ε₁ often grazes zero, so the plasmon can be many eV wide, and another zero could have counted. Its energy hasn't been tested against measurement."], "caution": "The crystal's structure or ground state is in some doubt; see the notes after the results.", "values": {"unscreened_plasma_energy_of_free_electrons_eV": 3.25, "polarisation_of_plasmon_and_onset": "none, as they are those of the mean ε", "lowest_plasmon_eV": 11.41, "interband_onset_eV": null, "reflectance_percent": {"450 nm": 54, "550 nm": 61, "633 nm": 60, "650 nm": 59}, "permittivity_at_633_nm": {"ε1": -3.8, "ε2": 24}, "dip_in_reflectance": {"wavelength_nm": 700, "reflectance_percent": 57}, "interband_ε2": {"0.5 eV": 44, "0.75 eV": 44, "1 eV": 38, "1.25 eV": 31, "1.5 eV": 25, "2 eV": 24, "3 eV": 9.5, "5 eV": 6.5}, "plasmonic_quality_−ε1/ε2_at_633_nm": 0.16, "colour_CIELAB": {"L*": 82, "a*": -2, "b*": 6, "C*": 6}, "sunlight_absorbed_by_an_opaque_piece_percent": 40, "daylight_through_a_10_nm_film_percent": 24, "width_of_hyperbolic_range_eV": 0.0, "absorption_of_a_small_sphere_in_water_um2_per_um3": {"400 to 700 nm": 20, "700 to 1350 nm": 5.1}, "mean_interband_ε2_from_800_to_2500_nm": 37}, "structure": {"cell": {"a": 3.754, "c": 17.074}, "sites": [["La", "2g", 0, 0, 0.1163], ["La", "2g", 0, 0, 0.3714], ["Ag", "1c", 0.5, 0.5, 0], ["In", "1d", 0.5, 0.5, 0.5], ["In", "2h", 0.5, 0.5, 0.2407]], "relaxed_in": "r²SCAN", "starting_structure": "a calculated one from the Alexandria database"}, "ground_state": {"method": "r²SCAN", "program": "dft", "energy_above_hull_meV_per_atom": 21, "magnetic_order": "ferrimagnetic", "kind_of_order_is_decided_in_this_method": false}, "notes_on_the_results": {"notes": ["The free electrons' plasma energy is 3.25 eV (3.3 across c and 3.2 along c). The mean ε₁ first rises through zero at 0.47 eV, but with an ε₂ of 51 that is too damped to count as a plasmon. The lowest zero that is sharp, or has little loss, is the plasmon at 11.41 eV.", "Up to 8 eV, the mean ε₂ of the transitions between bands has local peaks of 45 at 0.6 eV and 7.6 at 4.7 eV. It is already over 1 at 0.3 eV, the lowest energy that is looked at, so no onset is given. A clear window, in which it stays under 1 just above the plasmon, is looked for only where the plasmon lies under 5 eV.", "Between 0.5 and 5 eV, a small sphere of it in water absorbs with its most prominent peak at 4.14 eV, where its cross-section for each volume is 65 μm² per μm³ and ε is −2.4 + 6.5i for the polarisation that absorbs most. The sphere's plasmon needs ε₁ near −3.5 and a small ε₂.", "From 4.17 eV to 5.28 eV, ε₁ is negative for one polarisation and positive for another, and that is the widest of several such stretches. But to count as hyperbolic it has to be larger in size than ε₂ in both, and no such range is 0.05 eV wide. Within that stretch it comes nearest at 4.34 eV, where ε is −1.5 + 6.5i across c and 1.0 + 4.2i along c.", "The remaining notes are on the crystal's structure and ground state.", "The magnetic order is undecided, since the lowest states are too close to rank with confidence. DFT often gives a metal weak moments that the real one lacks, so this one's may not be real."]}, "run_times": {"this_property": ["r²SCAN single point with independent-particle optics (8 atoms, 507 k-points, 168 bands, k·p interpolation between the k-points, spin-polarised): 1.9 min on 16 vCPUs (AMD EPYC)."]}}